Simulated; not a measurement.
{"formula": "TlNp2Br6", "space_group": "C2/m", "property": "effective masses", "method": {"name": "r²SCAN+rVV10 without spin–orbit coupling or phonons, as the bare bands' conductivity masses, averaged over each edge's carriers at 300 K", "program": "The DFT code and BoltzTraP2 26.3.1", "known_error": "We have no test on magnets or on bands as narrow as its electrons', whose masses depend strongly on the functional, and whose real carriers often hop as small polarons."}, "notes": ["A carrier's mass is the harmonic mean over directions.", "The distance to the next band is the least at one k-point, among the states within 0.1 eV of the edge.", "A density-of-states mass is that of one band with both spins which would hold as many carriers.", "The moments are held in their order, which a real crystal may have lost at 300 K. Another order, even of nearly the same energy, can halve or double a heavy mass.", "In reality an actinide's 5f bands are much changed by spin–orbit coupling and by correlation, which are left out, so the figures for any edge that is made of them are only a rough guide.", "Coordinates of k are in the reciprocal axes of the conventional cell.", "The remaining notes are on the crystal's structure and ground state.", "A partly filled 5f shell has several states in r²SCAN, and a calculation can end in one that is up to 0.1 eV per atom above the lowest, with another gap and another ranking of the magnetic orders. An order of the 5f electrons can distort a crystal far more here than it really does: in our tests it strained a cubic one by 3.5%.", "The ground state's moments on neptunium are the spins alone, without the orbital moments that spin–orbit coupling brings. The real moments on neptunium, and their order, may be quite different, or they may vanish.", "r²SCAN+rVV10 can choose the wrong magnetic order, or give one to a crystal that really has none."], "caution": "Some of these results are doubtful; see the notes after them.", "values": {"electron_mass_mₑ": 7.7, "electron_masses_by_direction_mₑ": {"at 12° from [10−1]": 3.5, "at 18° from [101]": 12, "along b": 48}, "electron_density_of_states_mass_mₑ": 6.0, "effective_density_of_conduction_states_at_300_K_per_cm3": 3.7e+20, "conduction_bottom_at": "zone-boundary point k = (0.5, 0.5, −0.5)", "distance_to_the_next_conduction_band_of_its_spin_eV": 0.11, "distance_to_the_conduction_bottom_of_the_other_spin_eV": 0.74, "hole_mass_mₑ": 2.8, "hole_masses_by_direction_mₑ": {"at 5° from [10−1]": 1.3, "along b": 3.8, "at 10° from [101]": 19}, "hole_density_of_states_mass_mₑ": 3.8, "effective_density_of_valence_states_at_300_K_per_cm3": 1.8e+20, "valence_top_at": "near k = (0.19, 0, 0.3)", "distance_to_the_next_valence_band_of_its_spin_eV": 0.96, "distance_to_the_valence_top_of_the_other_spin_eV": "over 3"}, "structure": {"cell": {"a": 7.706, "b": 12.414, "c": 7.047, "beta": 92}, "sites": [["Tl", "2a", 0, 0, 0], ["Np", "4h", 0, 0.3452, 0.5], ["Br", "4i", 0.3492, 0, 0.756], ["Br", "8j", 0.1863, 0.1871, 0.2596]], "relaxed_in": "r²SCAN+rVV10", "starting_structure": "a calculated one from the Alexandria database"}, "ground_state": {"method": "r²SCAN+rVV10", "program": "dft", "energy_above_hull_meV_per_atom": 175, "magnetic_order": "ferromagnetic", "kind_of_order_is_decided_in_this_method": false}, "notes_on_the_results": {"notes": ["Holes, whose edge lies at a point near k = (0.19, 0, 0.3): 1.29 mₑ at 5° from [10−1], 3.83 along b and 18.6 at 10° from [101], with a harmonic mean of 2.76. Their density-of-states mass, that of one band with both spins which would hold as many carriers as all their valleys do, is 3.78 mₑ. At the edge's own wavevector, the next band of its spin lies 1.07 eV lower. Among the states within 0.1 eV of the edge, that vertical distance falls to about 0.96 eV. The other spin's edge lies about 3.07 eV lower.", "HSE06 puts the valence top at Γ, so the holes' masses may differ from these.", "The gap of these bands, 0.39 eV, is well under HSE06's, 1.05, so their edges may be other states than the real ones, or have other shapes.", "The remaining notes are on the crystal's structure and ground state.", "The crystal's relaxation began in space group P-31m with 9 atoms in the primitive cell, and didn't keep that symmetry.", "r²SCAN puts the filled 5f levels of neptunium too high and the empty ones too low, so the real gap may be much wider than r²SCAN's, as it was by 1.5 to 2 eV in our tests of three dioxides. The ground state leaves out spin–orbit coupling, which may narrow or close its gap."]}, "run_times": {"this_property": ["r²SCAN+rVV10 single point with band energies, 8 runs (9 atoms, 64 k-points, spin-polarised): from 37 s (bands at 55 k-points) to 66 s (bands at 287 k-points) on 16 vCPUs (AMD EPYC), summing to 6.6 min.", "BoltzTraP2, band interpolation and Boltzmann transport (9 atoms, 7 bands, 578 irreducible k-points): 6 s on 4 vCPUs (Intel Xeon).", "Together these used 1.8 vCPU-hours."]}}